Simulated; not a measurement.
{"formula": "Mg6Pd10Ag", "space_group": "P-31m", "property": "Bader charges", "method": {"name": "r²SCAN, with Bader's analysis of the density", "program": "our DFT code", "known_error": "In our tests on over 100 crystals, our DFT code's and VASP's mean charges of an element differed by 0.01 e in the median, and by about 0.3 e at most, in perchlorates, where our DFT code's match a calculation with all the electrons."}, "notes": ["Sites are numbered by element in the order of the structure's list, and are given only where an element's atoms differ by 0.05 e or more.", "A Bader charge is not an oxidation state: in a salt it's usually smaller, and in an alloy it also counts how the atoms share the space.", "Our own script averages the atoms' charges, and gives any maximum of the density on a bond between two like atoms of a non-metal or metalloid to those atoms.", "Electrons between the atoms, as in an electride, count as an atom's unless the density has a maximum there."], "values": {"mean_charges_e": {"Mg": 1.59, "Pd": -0.91, "Ag": -0.37}, "charges_of_unlike_sites_e": {"Pd1": -1.16, "Pd2": -0.6, "Pd3": -0.94}, "mean_basin_volumes_Å3": {"Mg": 5.4, "Pd": 21.6, "Ag": 20.7}}, "structure": {"cell": {"a": 7.583, "c": 5.415}, "sites": [["Mg", "6k", 0.3631, 0, 0.2029], ["Pd", "2c", "1/3", "2/3", 0], ["Pd", "2d", "1/3", "2/3", 0.5], ["Pd", "6k", 0.298, 0, 0.6848], ["Ag", "1a", 0, 0, 0]], "relaxed_in": "r²SCAN", "starting_structure": "a calculated one from the Alexandria database"}, "ground_state": {"method": "r²SCAN", "program": "our DFT code", "energy_above_hull_meV_per_atom": 81, "magnetic_order": "none"}, "run_times": {"this_property": ["Our DFT code, r²SCAN single point with Bader charges (17 atoms, 324 k-points): 15 s on 16 vCPUs (Intel Xeon)."]}}